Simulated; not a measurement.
{"formula": "BaAu2GeSe3S", "space_group": "P1", "property": "lattice thermal conductivity", "of": {"temperature_K": 300}, "method": {"name": "the phonons' Boltzmann equation with three-phonon, four-phonon and isotope scattering, and wave-like tunnelling between branches, on forces from r²SCAN+rVV10", "program": "The DFT code, phono3py 4.13 and FourPhonon 1.3, with our own scripts for the force constants", "known_error": "In our test of r²SCAN near 300 K on 44 crystals that are bonded in three dimensions, it lay typically 13% above single crystals' measured values and 50% above polycrystals', and one in ten was off by a factor of 2."}, "notes": ["Se and S are ordered here on sites with like surroundings, over which a real sample may mix them at random. The conductivity is the ordered model's. Scattering by disorder is left out, so the disordered alloy's may be several times lower, above all where it mixes unlike masses.", "The conductivity is a mean over directions, for the perfect lattice as it is at 0 K, whether or not that survives to this temperature.", "The force constants were fitted to the forces in 296 randomly displaced supercells, with Born charges found by perturbation theory with r²SCAN.", "The strongest bonds set the cubic forces' share, which says little of a loosely held atom.", "The carriers' medians are weighted by the heat that each mode carries, and that of the free path needn't be the product of the other two. These medians follow whichever modes still carry the heat, so more scattering can raise them.", "The carriers' speed along a direction is only its part that way, and the figures that name no direction are of the mean.", "Branches are counted from the lowest at each wavevector.", "The phonons' mesh has 1,331 wavevectors, and a listed mode's share of the heat is that of all its equivalent wavevectors together. The modes nearest Γ also stand for the longer waves that the mesh misses, so their shares, and those of the lowest frequencies, depend on the mesh. The four-phonon rates are sampled at random, so the lifetime and share of a mode that is scattered mostly that way can be far off.", "Tunnelling between branches is in the conductivity, and is left out of the shares of the heat and of the medians.", "An element's sites are numbered in the order in which the structure lists them.", "Wavevectors q are in the reciprocal axes of the conventional cell.", "The values leave out spin–orbit coupling."], "caution": "Some of these results are doubtful; see the notes after them.", "values": {"conductivity_W_per_m_K": 0.93, "conductivity_by_axis_W_per_m_K": {"a": 1.4, "b": 0.84, "c": 0.9}, "principal_conductivities_W_per_m_K": [0.46, 0.91, 1.4], "isotopically_pure_conductivity_W_per_m_K": 0.93, "conductivity_in_100_nm_grains_W_per_m_K": 0.74, "conductivity_by_axis_within_one_100_nm_grain_W_per_m_K": {"a": 1.1, "b": 0.67, "c": 0.72}, "frequency_below_which_heat_is_carried_in_100_nm_grains_cm-1": {"50%": 27, "90%": 69}, "percent_of_heat_by_the_lowest_three_branches_in_100_nm_grains": 65, "lattice_thermal_diffusivity_mm2_per_s": 0.63, "isochoric_heat_capacity_MJ_per_m3_K": 1.47, "heat_carriers": {"median_free_path_nm": 10, "median_speed_km_per_s": 1.2, "median_lifetime_ps": 8.7, "percent_of_heat_capacity_that_carries_half_the_heat": 1.9}, "heat_carriers_along_the_best_direction": {"median_speed_km_per_s": 1.0, "median_lifetime_ps": 7.9, "percent_of_heat_capacity_that_carries_half_the_heat": 1.4}, "heat_carriers_along_the_worst_direction": {"median_speed_km_per_s": 0.82, "median_lifetime_ps": 11, "percent_of_heat_capacity_that_carries_half_the_heat": 0.51}, "frequency_below_which_heat_is_carried_cm-1": {"50%": 23, "90%": 63}, "percent_of_heat_by_frequency_cm-1": {"0 to 10": 12, "10 to 20": 31, "20 to 30": 20, "30 to 40": 10, "40 to 50": 7, "50 to 60": 8, "60 to 70": 4, "70 to 80": 2, "80 to 90": 1, "over 90": 4}, "percent_of_heat_by_branch": {"1": 24, "2": 28, "3": 20, "4": 4, "5": 4, "6": 4, "7 to 24": 17}, "modes_that_carry_the_most_heat": [{"branch": 3, "at": "q = (1/11, 0, 1/11)", "equivalent_wavevectors": 2, "frequency_cm-1": 18, "speed_km_per_s": 3.0, "lifetime_ps": 44, "percent_of_heat": 2.4}, {"branch": 3, "at": "q = (1/11, 1/11, 0)", "equivalent_wavevectors": 2, "frequency_cm-1": 18, "speed_km_per_s": 3.0, "lifetime_ps": 40, "percent_of_heat": 2.3}, {"branch": 2, "at": "q = (1/11, 1/11, 0)", "equivalent_wavevectors": 2, "frequency_cm-1": 10, "speed_km_per_s": 1.7, "lifetime_ps": 99, "percent_of_heat": 1.7}, {"branch": 2, "at": "q = (1/11, 0, 1/11)", "equivalent_wavevectors": 2, "frequency_cm-1": 10, "speed_km_per_s": 1.6, "lifetime_ps": 100, "percent_of_heat": 1.7}, {"branch": 3, "at": "q = (0, 0, 1/11)", "equivalent_wavevectors": 2, "frequency_cm-1": 13, "speed_km_per_s": 2.2, "lifetime_ps": 48, "percent_of_heat": 1.5}, {"branch": 3, "at": "q = (1/11, 0, 0)", "equivalent_wavevectors": 2, "frequency_cm-1": 19, "speed_km_per_s": 3.0, "lifetime_ps": 25, "percent_of_heat": 1.4}, {"branch": 3, "at": "q = (0, 1/11, 0)", "equivalent_wavevectors": 2, "frequency_cm-1": 12, "speed_km_per_s": 2.2, "lifetime_ps": 46, "percent_of_heat": 1.3}, {"branch": 2, "at": "q = (1/11, 0, 0)", "equivalent_wavevectors": 2, "frequency_cm-1": 8, "speed_km_per_s": 1.5, "lifetime_ps": 100, "percent_of_heat": 1.3}], "heat_capacity_weighted_anharmonic_linewidth_percent_of_frequency": 3.3, "that_linewidth_without_four_phonon_scattering_percent": 2.2, "cubic_forces_at_classical_thermal_displacements_percent_of_harmonic": 20, "four_phonon_percent_of_heat_carrying_phonons_scattering": 15, "tunnelling_percent_of_conductivity": 8}, "structure": {"cell": {"a": 6.605, "b": 6.539, "c": 6.601, "alpha": 77.55, "beta": 59.74, "gamma": 60.65}, "sites": [["Ba", "1a", 0, 0, 0], ["Au", "1a", 0.4775, 0.3375, 0.6877], ["Au", "1a", 0.5014, 0.6854, 0.3264], ["Ge", "1a", -0.0007, 0.5015, 0.5115], ["Se", "1a", 0.3769, 0.4917, 0.1614], ["Se", "1a", 0.6251, 0.849, 0.5204], ["Se", "1a", 0.9589, 0.1625, 0.5011], ["S", "1a", 0.0226, 0.508, 0.8376]], "relaxed_in": "r²SCAN+rVV10", "starting_structure": "a calculated one from the Open Quantum Materials Database"}, "ground_state": {"method": "r²SCAN+rVV10", "program": "dft", "energy_above_hull_meV_per_atom": 25, "magnetic_order": "none"}, "notes_on_the_results": {"notes": ["The direction of the lowest principal value lies 41° from the normal to a and c.", "The conductivity would be 18% higher without four-phonon scattering, and 1% lower in the relaxation-time approximation.", "Our own correction for the longest sound waves, which phono3py's mesh samples poorly, gives 10% of the conductivity.", "The grains' walls are taken to scatter every phonon. The conductivity in grains includes 0.07 W/(m K) of tunnelling, which was calculated again with the walls' scattering added to the modes' widths. The values by axis within one grain include tunnelling.", "Tunnelling isn't calculated again for the mean values without four-phonon scattering and with one isotope of each element, but is held at 0.07 W/(m K).", "By the fitted force constants, the lowest optical mode at Γ is 29 cm⁻¹, with 54% of its kinetic energy on Ba, 21% on Au (20% on Au2) and 21% on Se; and the lowest mode of the waves that double the cell, at q = (1/2, 1/2, 1/2), is 11 cm⁻¹, with 40% of its kinetic energy on Se (17% on Se1 and 15% on Se2), 35% on Au (24% on Au2 and 11% on Au1) and 11% on Ba. Under 40 cm⁻¹ the fit can be off by tens of cm⁻¹, and can hide a weak instability. A mode can be low because its atoms are heavy, so these shares needn't show which atom is held most loosely.", "In its harmonic spectrum, by frozen waves, a mode at Γ or on the zone's boundary is too soft, beside the calculation's noise, to be sure of its frequency or that it's real.", "The remaining notes are on the crystal's structure and ground state.", "At its size, the gap in r²SCAN+rVV10 is typically 20 to 40% too narrow, by our tests, and can be under half the real one."]}, "run_times": {"this_property": ["Drawing of randomly displaced supercells: 2 s on 4 vCPUs (AMD EPYC).", "r²SCAN+rVV10 single point, 212 runs: from 8 s (32 atoms, 2×2×2 k-mesh) to 22 s (24 atoms, 36 k-points) on 16 vCPUs (AMD EPYC), summing to 44 min.", "r²SCAN+rVV10 single point, 88 runs (24 atoms): from 11 s (9 k-points) to 37 s (12 k-points) on 4 vCPUs (AMD EPYC), summing to 37 min.", "r²SCAN DFPT permittivity and Born charges with their ground state (8 atoms, 6×6×6 k-mesh, further k-points of its own for the field's response): 2.4 min on 16 vCPUs (AMD EPYC).", "phono3py and FourPhonon, phonon Boltzmann transport with three-phonon scattering and randomly sampled four-phonon processes, after a fit of force constants to given forces (8 atoms, 1,331 three-phonon q-points): 14 min on 16 vCPUs (AMD EPYC).", "Together these used 19 vCPU-hours."]}}